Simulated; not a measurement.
{"formula": "PdPtF6", "space_group": "R-3", "property": "quasiparticle band gap", "method": {"name": "G₀W₀ from r²SCAN, without phonons or spin–orbit coupling", "program": "VASP 6.6.1", "known_error": "We have no test on such magnets, and in our tests on 16 magnetic insulators of 3d metals, G₀W₀ from r²SCAN missed the measured gap, mostly an optical one, by 0.35 eV on average and by 1.1 at worst, and was usually too narrow."}, "notes": ["The least direct gap is taken within one spin.", "Excitations within a partly filled d shell can absorb light far below this gap.", "VASP gives the quasiparticle levels, in the ground state's magnetic order, and our own scripts extrapolate them in k-points and basis and interpolate them between k-points.", "Coordinates of k are in the reciprocal axes of the conventional cell.", "The remaining notes are on the crystal's structure and ground state.", "r²SCAN can choose the wrong magnetic order, or give one to a crystal that really has none."], "caution": "Some of these results are doubtful; see the notes after them.", "values": {"band_gap_eV": 3.39, "gap_type": "between opposite spins", "valence_top_at": "Γ", "conduction_bottom_at": "zone-boundary point k = (0, 0.5, 1)", "least_direct_gap_eV": 3.74, "least_direct_gap_at": "Γ", "numerical_error_eV": 0.07, "band_gap_with_spin_orbit_eV": null, "band_gap_in_r²SCAN_eV": 1.53, "distance_between_the_two_spins'_valence_tops_eV": 0.27, "distance_between_the_two_spins'_conduction_bottoms_eV": 1.02, "quasiparticle_weight_at_valence_top": 0.71, "quasiparticle_weight_at_conduction_bottom": 0.7}, "structure": {"cell": {"a": 5.04, "c": 14.29}, "sites": [["Pd", "3a", 0, 0, 0], ["Pt", "3b", 0, 0, 0.5], ["F", "18f", 0.0099, 0.319, 0.4206]], "relaxed_in": "r²SCAN", "starting_structure": "a measured one from the Crystallography Open Database"}, "ground_state": {"method": "r²SCAN", "program": "our DFT code", "energy_above_hull_meV_per_atom": 0, "band_gap_eV": 1.54, "band_gap_with_spin_orbit_eV": 1.41, "magnetic_order": "ferromagnetic"}, "notes_on_the_results": {"notes": ["The valence top is in the majority spin, and the conduction bottom in the other.", "The valence top of the majority spin lies 0.27 eV above the other spin's, and the conduction bottom of the minority spin lies 1.02 eV below the other spin's. The two bottoms lie 0.87 eV apart in r²SCAN.", "By their charge within the atoms' spheres, the states at the top are 35% F p, 30% Pt d and 29% Pd d, and those at the bottom 48% Pd d, 26% Pt d and 16% F p. Those at the other spin's bottom are 56% Pt d and 28% F p. In these runs r²SCAN's own gap is 1.53 eV. The electrons' permittivity ε∞, in the RPA on r²SCAN's orbitals, is 3.9 on the finest mesh. The quasiparticles' weights Z are 0.71 at the top and 0.70 at the bottom.", "Convergence: meshes of 8 and 16 k-points, with the screening and the empty bands cut off at 100 eV, put the two edge states 3.36 eV apart. Extrapolating the mesh changes that by −0.01 eV, and extrapolating the basis by +0.04 eV. These steps are numerical, and only their sum is G₀W₀'s gap. The basis's effect was found on a coarse mesh, with cutoffs of up to 400 eV, and carried to these states by a fit on their orbitals. The gap's numerical error is about ±0.07 eV, mostly from the basis. The error of the conduction bottoms' distance is about ±0.06 eV.", "With spin–orbit coupling and the spins along c, the gap is 3.17 eV and the two spins' conduction bottoms lie 1.03 eV apart. The shifts are those of like states in self-consistent r²SCAN+U, at the edges' k-points and others near them in energy. That run has a U of 4 eV, starts from the collinear filling of the d orbitals, and tries no other. These values with the coupling are unsure, since on Pd the coupling may be strong enough to reorder a shell or to bring another level to the gap, which such shifts would miss.", "Spin–orbit coupling on Pd could move the gap by tenths of an eV or more, either way. Spin–orbit coupling on Pt can narrow the gap by tenths of an eV or more where its p or d states form a band edge, above all a degenerate one."]}, "run_times": {"this_property": ["VASP, G₀W₀@r²SCAN quasiparticle energies with their ground state, 4 runs (8 atoms, spin-polarised): from 59 s (4 k-points, 272 bands, 100 eV screening cutoff) to 6.4 min (4 k-points, 1,040 bands, 260 eV screening cutoff) on 16 vCPUs (AMD EPYC), summing to 12 min.", "VASP, G₀W₀@r²SCAN quasiparticle energies with their ground state (8 atoms, 4 k-points, 1,952 bands, 400 eV screening cutoff, spin-polarised): 20 min on 32 vCPUs (Intel Xeon).", "VASP, r²SCAN+U band energies with and without spin–orbit coupling, including ground states in r²SCAN and r²SCAN+U (8 atoms, 4 k-points, spin-polarised): 1.9 min on 16 vCPUs (Intel Xeon).", "Together these used 14 vCPU-hours."]}}